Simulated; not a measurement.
{"fragment": "SiH2Cl", "formula": "SiH2Cl", "covered_by": "PF3*, 3 in the cell, or 2.9 a nm²", "face": "δ-Ni₂Si(100)", "about": "Part of a network of reactions for the thermal atomic layer deposition of Ni2Si on itself. The slab was cut from the crystal at rev-vdW-DF2's lattice (a = 5.016, b = 3.715, c = 7.040 Å), and is 6.9 Å thick, with its lowest 44% of atoms held and Ni outermost. In rev-vdW-DF2 it had the lowest surface energy, by only 1 to 3%, of 57 endings of 9 low-index faces that aren't polar, each in its smallest cell, at chemical potentials midway between those of the film's equilibria with its two neighbouring solids. In rev-vdW-DF2's tests of this slab with Cl, CO and an adatom, a finer k-mesh than the energies' moved an energy of adsorption by up to 0.007 eV (0.5%), a wider cell (where the site was the same) by 0.009 eV (0.7%), and more held layers by 0.07 eV (5.0%), where the percentages are of those energies' mean size. The film is taken to be this form of the crystal, though it may grow in another, or be amorphous.", "method": "Plane-wave PAW DFT in our DFT code. rev-vdW-DF2 made the structures and vibrations, from starts that learned potentials proposed, and r²SCAN+rVV10, optB88-vdW and RPBE are single points on those structures. optB88-vdW is close kin to rev-vdW-DF2, so their agreement shows little. RPBE has no dispersion, so it binds large fragments too weakly, to the slab and to each other. A star marks what is adsorbed. Energies are electronic, with no zero-point energy unless they say so. PET-MAD ran with D3 dispersion. The slab is Ni48Si24, with its lowest 32 atoms held, in a cell of 1.05 nm² by 22.5 Å, with a dipole correction. Its k-mesh is 2×2 shifted for structures and 3×3 for energies, which are extrapolated from a Gaussian smearing of 0.2 eV. Each energy had a search for lower electronic states. rev-vdW-DF2's also tested for a magnet, and the other methods have spin only where it found one. In a bond or a structure the slab's atoms are marked (s) and the layer's (l), and z is from the slab's highest atom under the layer alone. Atoms count as bonded within 1.22 times the sum of their covalent radii plus 0.1 Å, and hollows of different stacking aren't told apart. Wavenumbers are with the slab held still, so by the reduced mass the stretch of a bond to one of its atoms is too low, by up to about half where that atom is much the lighter. The layer is held still too, so the stretch of a heavy atom's bond to one of its light atoms can be several times too low. The layer's copies are spectators, and whatever the equation names is added to them. Every structure has that same count, which stay whole on the slab but are arranged anew, and its energy is taken against the layer alone, as its own search arranged it, which needn't be the lowest way. What is added can squeeze the spectators into the rest of a small cell, which can cost more than on a wide face at this coverage. Only a metal atom that is added, bare or in a complex, may bond to spectators, and not if one of its ligands is their like. Any other bond to one counts as another species, and so as another step. Whether such a layer would form, or last at a process's temperature, isn't tested here.", "the_layer_alone_in_rev-vdW-DF2": {"copies_by_their_bonds": {"P to 1 Ni": 3}}, "known_errors": ["Against 9 binding energies of H, O and small molecules on Ru, Rh and Ir, derived from measurements, the mean absolute error was 0.33 eV (29% of the mean size) in rev-vdW-DF2, 0.49 (43%) in r²SCAN+rVV10, 0.33 (29%) in optB88-vdW and 0.29 (25%) in RPBE. In rev-vdW-DF2, all of them were too strong. RPBE's error is mostly that of NH₃ and two alkanes, which it binds too weakly or not at all. In rev-vdW-DF2, 7 differences between them of over 0.2 eV (0.61 on average) were 25% off, and 100% had the right sign. So rev-vdW-DF2 missed our pass mark (0.2 eV and 25%, with differences under 50% off and 85% right in sign). Trends between faces are barely tested. No measured case had a halogen, a precursor or a large ligand, or was on Mo or a compound.", "That check is of clean faces. Among spectators only two values were checked, water's binding among O on Ru and CO's barrier to burning among O on Rh (with 0.44 of a layer, against the measured 0.5), and the mean absolute error was 0.18 eV (20% of the mean size) in rev-vdW-DF2, 0.33 (37%) in r²SCAN+rVV10, 0.18 (21%) in optB88-vdW and 0.27 (30%) in RPBE. These are too few for a pass.", "A lower arrangement may exist. A fragment that is no step's reactant has seldom had such a start.", "Of 161 random states and tops on covered faces, a search twice as long from another seed found one lower by over 0.1 eV for 29 (18%), by 1.12 eV at most, and only a higher one for 25. It found one for 1 of the 2 that had none.", "In 14 random cases with no spin in the narrower cells, VASP's r²SCAN+rVV10 gave the saddles' heights over their two ends within 0.008 eV of this program's on average (1.0% of their mean size), and 0.04 eV at worst."], "search": "The learned potential PET-MAD relaxed 64 starts, and then 32 changes to the lowest. Some were set aside, as a spectator broke up (2 starts); it broke up (1 start). Another learned potential relaxed the lowest again. DFT relaxed 5 of the proposed structures.", "reaction": "SiH4(g) + HCl(g) → SiH2Cl* + 1.5 H2(g)", "its_energy_eV": {"covered": {"rev-vdW-DF2": -2.43, "r²SCAN+rVV10": -2.72, "optB88-vdW": -2.32, "RPBE": -1.47, "range": "1.25 eV, 56% of their mean size (0.40 eV without RPBE)", "signs": "agree"}, "clean": {"rev-vdW-DF2": -2.7, "r²SCAN+rVV10": -3.06, "optB88-vdW": -2.51, "RPBE": -1.93}}, "rise_from_the_clean_face_eV": {"rev-vdW-DF2": 0.28, "r²SCAN+rVV10": 0.34, "optB88-vdW": 0.19, "RPBE": 0.47, "range": "0.28 eV, 87% of their mean size (0.15 eV without RPBE)", "signs": "agree"}, "in_rev-vdW-DF2": {"bonded": "Si to 3 Ni and 1 Si; H to 1 Ni (×2)", "bonded_on_the_clean_face": "Si to 3 Ni and 1 Si; H to 1 Ni (×2)", "bonds_to_the_slab_Å": {"Si1–Ni(s)": [2.22, 2.25, 2.42], "Si1–Si(s)": [2.92], "H2–Ni(s)": [1.65], "H3–Ni(s)": [1.64]}, "own_bonds_Å": {"Si1–H2": 1.63, "Si1–H3": 1.66, "Si1–Cl4": 2.07}, "bader_charge_e": 0.1, "bader_charges_e": {"Si1": 1.81, "H2": -0.5, "H3": -0.48, "Cl4": -0.73}, "work_function_eV": {"the_layer_alone": 5.45, "with_it": 5.44}, "wavenumbers_cm-1": "72 86 170 230 285 526 535 592 1047 1180 1515 1577", "to_the_nearest_spectators_Å": ["H2–F(l) 2.46", "H2–F(l) 3.15", "Cl4–F(l) 3.42"], "structure_Å": "Si1 0.00 0.00 0.99; H2 1.50 -0.28 1.55; H3 -0.21 1.56 1.51; Cl4 -1.15 -1.13 2.30; Ni(s) -0.09 -0.14 -1.42; Si(s) -2.31 0.28 -0.77; Ni(s) -0.69 1.85 -0.03; Ni(s) 1.91 -0.69 0.01; F(l) 3.51 0.39 2.80; F(l) 3.00 -2.83 2.64; F(l) -2.61 -4.19 2.73"}, "run_times": ["a search for a fragment's layers with the learned potential PET-MAD (120 atoms): 4,139 s on 16 vCPUs (AMD EPYC).", "anneals by molecular dynamics, and relaxations with a learned potential, and not DFT (84 atoms): 119 s on one shared H100.", "relaxations with a learned potential, and not DFT, 2 runs (84 to 88 atoms): 1 s each on one shared H100.", "rev-vdW-DF2 relaxation of a slab in our DFT code, 10 runs (84 to 88 atoms): 54 to 197 s each on 16 vCPUs (AMD EPYC, Intel Xeon).", "rev-vdW-DF2 single point on a slab in our DFT code, with a search for lower electronic states, 4 runs (84 to 88 atoms): 38 to 391 s each on 16 vCPUs (AMD EPYC).", "a search for a fragment's poses with the learned potential PET-MAD (76 atoms): 160 s on 16 vCPUs (AMD EPYC).", "a search for a fragment's poses among spectators with the learned potential PET-MAD (88 atoms): 400 s on 16 vCPUs (Intel Xeon).", "r²SCAN+rVV10 single point on a slab in our DFT code, with a search for lower electronic states, 2 runs (84 to 88 atoms): 178 to 182 s each on 16 vCPUs (AMD EPYC).", "optB88-vdW single point on a slab in our DFT code, with a search for lower electronic states, 2 runs (84 to 88 atoms): 66 to 176 s each on 16 vCPUs (AMD EPYC, Intel Xeon).", "RPBE single point on a slab in our DFT code, with a search for lower electronic states, 2 runs (84 to 88 atoms): 33 to 46 s each on 16 vCPUs (AMD EPYC).", "rev-vdW-DF2 force constants of an adsorbate by finite differences in our DFT code (88 atoms): 312 s on 16 vCPUs (AMD EPYC)."]}